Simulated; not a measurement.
{"material": "amorphous Si₁₈Sb₁₆Te₅₂.₁Se₁₃.₉", "family": "chalcogenide glasses", "design": {"Ge": 0, "As": 0, "Sb": 16, "Si": 18, "Ga": 0, "chalcogens": {"Te": 79, "Se": 21}}, "nominal_atomic_percent": {"Si": 18, "Sb": 16, "Te": 52.14, "Se": 13.86}, "method": "One small cell of this glass, which a learned potential quenched from the melt. r²SCAN-D3 in the DFT code relaxed the atoms without spin, in a cell whose volume the potential had set, and HSE06 was run on the result. A gap lies between a cell's highest filled and lowest empty levels at Γ. The gap without tail states leaves about four orbitals per hundred atoms out of each band. The formation energy is from the elements' crystals, with no correction. The quench is many orders of magnitude faster than any real melt's, and the glass has no hydrogen or pores, so a deposited film may be denser or lighter. This composition may crystallise or unmix when it is really melted. In tests r²SCAN-D3 lowered the potential's resting cells by 20 to 75 meV/atom, so the potential's structures are approximate. No glass with Sb and without Ge was compared with measurements. In such selenides this potential has given Sb four Se at 2.72 Å, where measured Ge–Ga–Sb–Se glasses have three at 2.58 Å, so this network may be its artefact.", "check_against_measurements": "None of these values has been checked against measurements.", "atoms_in_the_cell": {"Sb": 12, "Se": 11, "Si": 14, "Te": 40}, "shows_crystalline_order": false, "formation_energy_ev_per_atom": -0.061, "r2scan_gap_ev": 1.116, "r2scan_gap_without_tail_states_ev": 1.422, "hse06_gap_ev": 1.472, "hse06_gap_without_tail_states_ev": 1.796, "relaxation": {"converged": true, "steps": 18, "energy_change_ev": -1.886, "largest_force_left_ev_per_angstrom": 0.058}, "structure_from_the_learned_potential": {"cubic_cell_side_angstrom": 14.001, "positions_angstrom": {"Sb": [[13.842, 0.653, 6.065], [2.178, 2.195, 0.182], [8.138, 2.038, 5.657], [6.805, 8.969, 5.771], [6.996, 13.899, 1.759], [12.031, 5.221, 8.423], [0.062, 12.413, 13.683], [3.058, 9.644, 7.168], [4.88, 6.877, 10.796], [6.772, 12.174, 4.103], [10.672, 11.962, 5.959], [9.38, 4.087, 0.487]], "Se": [[13.913, 12.325, 8.615], [10.337, 11.543, 9.909], [13.672, 6.565, 6.861], [7.576, 4.198, 8.85], [7.264, 2.663, 13.827], [8.06, 10.008, 7.837], [1.924, 8.472, 9.284], [4.928, 7.847, 7.182], [10.234, 8.573, 13.002], [2.912, 5.035, 7.814], [10.232, 3.695, 11.077]], "Si": [[1.36, 13.86, 9.582], [1.235, 6.455, 8.521], [0.518, 8.787, 1.787], [8.766, 5.378, 10.403], [5.521, 10.362, 13.376], [2.896, 3.41, 9.454], [3.235, 13.733, 8.213], [9.032, 2.514, 9.478], [9.836, 13.21, 11.443], [8.707, 10.14, 13.383], [12.507, 12.1, 10.426], [6.246, 3.575, 1.662], [9.668, 8.458, 7.434], [0.12, 5.135, 1.177]], "Te": [[4.725, 5.526, 1.03], [3.954, 11.114, 4.227], [10.354, 1.745, 7.46], [11.834, 9.514, 6.738], [10.363, 7.314, 9.643], [2.582, 13.891, 5.795], [2.16, 13.372, 11.946], [7.864, 0.535, 10.57], [12.399, 5.442, 2.997], [4.165, 8.579, 3.053], [7.267, 6.243, 12.239], [0.432, 7.218, 13.785], [0.598, 2.29, 9.537], [8.691, 6.859, 5.8], [13.879, 5.649, 10.491], [4.696, 1.715, 8.848], [9.67, 12.444, 13.908], [12.943, 12.561, 4.406], [3.742, 8.713, 12.702], [7.042, 9.465, 1.208], [8.123, 4.702, 2.934], [6.888, 13.656, 6.493], [7.113, 10.522, 11.432], [9.521, 0.74, 3.486], [12.248, 9.686, 2.432], [1.608, 7.762, 3.847], [10.83, 7.44, 1.563], [13.609, 3.235, 13.576], [12.074, 0.393, 11.493], [1.18, 0.481, 2.225], [4.429, 11.566, 8.788], [0.059, 2.471, 3.865], [9.269, 10.702, 3.86], [4.79, 12.669, 0.157], [13.493, 10.305, 11.87], [1.895, 10.795, 1.114], [10.926, 1.837, 1.262], [5.157, 1.723, 2.979], [2.402, 4.329, 2.219], [3.552, 4.462, 11.669]]}}, "structure_relaxed_by_dft": {"cubic_cell_side_angstrom": 14.001, "positions_angstrom": {"Sb": [[13.97, 0.678, 6.035], [2.541, 2.003, 0.539], [8.718, 2.405, 5.607], [6.652, 9.112, 5.459], [6.964, 13.743, 1.807], [11.845, 5.416, 8.275], [13.887, 12.216, 13.72], [3.054, 10.155, 7.059], [4.516, 7.066, 10.521], [6.777, 12.219, 4.338], [10.756, 12.032, 5.857], [9.336, 3.906, 0.257]], "Se": [[13.957, 12.426, 8.613], [10.317, 11.654, 9.695], [13.679, 6.652, 6.884], [7.636, 4.041, 8.7], [7.131, 2.557, 13.788], [7.96, 10.243, 7.487], [2.123, 8.191, 9.443], [4.734, 8.208, 6.983], [10.334, 8.293, 13.013], [2.737, 4.828, 7.774], [10.277, 3.886, 10.938]], "Si": [[1.345, 13.862, 9.775], [1.176, 6.348, 8.593], [0.502, 8.628, 1.77], [8.537, 5.369, 10.368], [5.64, 10.261, 13.277], [2.71, 3.443, 9.591], [3.285, 13.865, 8.476], [9.167, 2.486, 9.458], [9.83, 13.139, 11.391], [8.734, 9.915, 13.247], [12.469, 12.13, 10.356], [6.224, 3.585, 1.621], [9.464, 8.567, 7.294], [0.2, 4.919, 1.445]], "Te": [[4.55, 5.444, 1.259], [3.45, 11.367, 4.429], [10.69, 1.704, 7.595], [11.733, 9.551, 6.81], [10.04, 7.421, 9.552], [2.778, 0.303, 6.012], [2.069, 13.381, 12.179], [7.918, 0.642, 10.707], [12.771, 5.258, 3.406], [4.096, 8.934, 3.154], [7.087, 6.128, 12.149], [0.429, 6.905, 13.941], [0.455, 2.228, 9.578], [8.469, 6.869, 5.764], [13.634, 5.514, 10.408], [4.586, 1.758, 9.514], [9.681, 12.225, 13.764], [13.388, 12.222, 4.734], [3.643, 8.859, 12.621], [7.138, 9.231, 1.074], [8.172, 4.81, 2.647], [7.134, 0.154, 6.354], [7.206, 10.268, 11.267], [9.662, 0.784, 3.491], [12.271, 9.646, 2.367], [1.707, 7.614, 3.772], [10.568, 7.693, 1.467], [13.976, 3.062, 13.717], [12.029, 0.365, 11.51], [1.526, 0.059, 2.259], [4.748, 11.836, 8.621], [13.991, 2.107, 3.531], [9.338, 11.028, 3.671], [4.888, 12.536, 0.138], [13.38, 10.292, 11.742], [1.864, 10.605, 1.001], [11.072, 1.989, 1.435], [5.195, 1.676, 2.927], [2.434, 4.085, 2.616], [3.097, 4.834, 11.66]]}}, "run_times": ["a learned potential's quench at 0.5 K/ps in LAMMPS, 4 melts to a run, 4 runs (399 to 401 atoms): 5,086 to 7,477 s each on 4 vCPUs (AMD EPYC).", "a learned potential's quench of 6 small cells in LAMMPS (78 atoms): 278 s on 4 vCPUs (AMD EPYC).", "r²SCAN-D3 relaxation, 6 runs (77 to 83 atoms): 181 to 471 s each on 16 vCPUs (AMD EPYC, Intel Xeon).", "r²SCAN-D3 single point, 6 runs (77 to 83 atoms): 10 to 14 s each on 16 vCPUs (AMD EPYC, Intel Xeon).", "HSE06 single point, 6 runs (77 to 83 atoms): 31 to 53 s each on 16 vCPUs (AMD EPYC, Intel Xeon)."]}